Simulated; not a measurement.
{"film": "amorphous In–Ga oxide (In:Ga = 1:2)", "atoms_in_a_cell": {"In": 24, "Ga": 48, "O": 108}, "method": "Plane-wave PAW calculations in our DFT code, on periodic amorphous cells of about 72 metal atoms, which a learned potential quenched and r²SCAN relaxed. The other methods are single points there, and the nuclei are at rest. DD-PBE0 has 1/ε∞ of exact exchange, and HISS is a double range-separated hybrid. DD-RSH-CAM has Thomas and Fermi's range here, counting the d shells, which isn't fitted to ε(q) as the published method's is. In the gaps that share is 0.284 and that range 1.29 Å⁻¹, while for ε∞ DD-PBE0's share is 1.11 over r²SCAN's ε∞ of the cell. The structures are from the one k-point (¼, ¼, ¼), and the levels and masses from a 2×2×2 mesh that includes Γ. Permittivities are by perturbation theory, with the field on a shifted 2×2×2 mesh. The middle of the smooth cutoff is at 540 eV, or 510 in the hybrids and 570 in TASK, and the ageing's trials were at 330.", "film's_making": "The film is modelled by 8 cubic, periodic and stoichiometric cells of 180 atoms, with no surface and no hydrogen of their own. A learned potential cooled each from a melt, at 10 K/ps from 1,900 to 700 K, at no pressure. r²SCAN relaxed the cells to zero pressure, though a cube keeps a shear stress of about 1 GPa, and aged them: it put a vacancy (neutral, and +2) or a proton at each O, or a hydride beside each metal atom, relaxed, undid that and relaxed again, and kept any form that was over 0.04 eV lower with no O–O or metal–metal bond. A wider search can still find lower ones. A sputtered or ALD film isn't made so, and its structure may differ.", "definitions": "The gap is from the highest filled level to the lowest empty one. The former is a localised tail state, so it isn't a Tauc gap. An edge's zero is the electrostatic potential within 0.5 Å of the O nuclei, less the free atom's, as a mean. It depends on the PAW datasets, so only changes between films in one method mean anything. Those aren't band offsets, since the zero moves with O's neighbours, as a core level does. The mass is the mean of three at the conduction band's minimum, with no carriers. The ions' part is harmonic and at fixed strain, and one soft mode can raise it greatly, so a film's is its cells' median. A metal atom is bonded to each O within 2.65 Å for In, 2.4 for Ga and 2.5 for Zn. The number of atoms that a state is spread over is the inverse of the sum of their shares' squares. Bragg strength is the mean of the three largest |⟨exp(ik·r)⟩|², and crystal-like atoms are counted by Steinhardt's q₆, each for the more ordered of the cations and the anions. A cell that passed 0.35 or 25% was dropped.", "known_errors": "In one cell of InGaZnO₄, Γ alone gave gaps within 0.05 eV (1.1%) of this mesh's in r²SCAN, TASK, HSE06, PBE0, DD-RSH-CAM and G₀W₀, and finer meshes raised r²SCAN's ε∞ by 0.4%. G₀W₀'s gap there, at Γ, was 21% wider from HSE06 than from r²SCAN. Before any ageing, eight cells of InGaZnO₄ that were three times as large had mean gaps at Γ 11 ± 4% narrower in r²SCAN and 7 ± 2% in HSE06 than eight of this size (with standard errors). So the gap isn't converged in size, probably since a larger cell holds a deeper tail state. In r²SCAN those cells were 1.3 ± 0.8% denser, and their mean bonds 0.1 to 0.2% longer. For ten cells drawn at random across the films, r²SCAN in VASP (at 600 eV, with its own PAW datasets) gave gaps at Γ 1.2 to 2.7% narrower than our DFT code's, and pressures of 0.8 to 1.1 GPa, which our DFT code's stiffnesses turn into 0.8 to 1.2% more volume. With harder datasets, at 750 eV and Γ alone, one of them had −0.6 GPa.", "lab_check": "Against measured films, r²SCAN's densities of InGaZnO₄, In₂O₃ and Ga₂O₃ were 2.3% off and the peaks of six bond lengths 0.9% (root mean squares), within our bars of 5 and 2%. Ten measured gaps, of eight compositions from In:Ga:Zn 1:0:1 to Ga₂O₃, were compared with the nearest of ours. On average HSE06's were 21% too narrow, which misses our bar of 15%, r²SCAN's 56%, TASK's 25% and those of G₀W₀ on r²SCAN 6%, while HISS's were 8% too wide, DD-PBE0's 9% and DD-RSH-CAM's 34%. A measured gap is an extrapolated onset, which leaves out the tail states that set these. HSE06's changes with composition were off by 18% of the measured changes (0.14 eV), within our bar of 50%. With no bar set, for InGaZnO₄ and Ga₂O₃ the root of DD-PBE0's ε∞ was 3 to 5% under the refractive index at 620 to 980 nm, and that ε∞ with the ions' part was 1 and 10% over the static permittivity. The masses and edges weren't checked.", "cell": 4, "structure_in_r²SCAN": {"cube's_side_Å": 13.0972, "positions_Å": ["In 1.780 9.160 2.063", "In 10.020 9.339 6.205", "In 2.480 5.868 6.543", "In 12.402 8.601 12.313", "In 5.416 4.972 12.873", "In 3.987 2.768 8.135", "In 5.168 8.310 3.749", "In 5.412 4.801 4.832", "In 8.192 8.310 9.116", "In 2.637 6.938 12.693", "In 11.640 7.861 9.185", "In 10.945 8.695 2.312", "In 12.836 11.824 2.006", "In 7.186 1.756 12.565", "In 7.918 11.454 11.361", "In 5.551 6.210 8.248", "In 8.711 0.747 9.201", "In 10.051 1.019 1.892", "In 2.257 8.131 9.794", "In 4.883 10.250 12.708", "In 4.506 0.189 0.843", "In 8.498 8.708 12.790", "In 0.730 10.971 8.624", "In 10.460 10.723 9.795", "Ga 1.896 10.275 12.319", "Ga 3.367 12.047 7.003", "Ga 2.741 3.422 0.832", "Ga 3.925 11.180 3.664", "Ga 3.791 2.158 11.246", "Ga 0.082 6.521 1.942", "Ga 1.068 1.143 7.568", "Ga 4.813 10.514 9.427", "Ga 12.970 5.227 11.936", "Ga 7.053 10.855 2.043", "Ga 11.248 6.799 5.173", "Ga 8.429 4.605 3.447", "Ga 0.518 8.745 6.565", "Ga 12.867 4.578 8.697", "Ga 7.762 3.945 10.175", "Ga 10.213 5.856 11.437", "Ga 3.510 8.767 6.933", "Ga 10.830 3.733 6.252", "Ga 6.748 2.058 2.926", "Ga 8.181 8.209 3.335", "Ga 4.298 1.424 5.072", "Ga 10.241 11.179 0.328", "Ga 12.995 4.414 4.196", "Ga 12.400 1.058 4.628", "Ga 0.820 2.249 10.868", "Ga 13.066 1.899 0.531", "Ga 9.201 2.068 4.903", "Ga 11.479 1.741 8.877", "Ga 11.107 4.210 1.377", "Ga 10.048 11.463 3.853", "Ga 6.561 9.061 6.495", "Ga 6.873 12.413 4.430", "Ga 7.957 6.605 5.736", "Ga 2.578 4.904 9.724", "Ga 7.461 11.461 7.712", "Ga 3.056 5.761 2.640", "Ga 5.464 7.897 11.171", "Ga 6.471 1.026 6.941", "Ga 7.565 3.651 7.315", "Ga 9.867 5.363 8.707", "Ga 11.351 12.506 6.959", "Ga 5.657 0.172 10.220", "Ga 1.082 11.340 4.832", "Ga 8.418 6.059 0.980", "Ga 2.121 0.616 2.635", "Ga 2.753 12.451 10.809", "Ga 2.256 3.147 4.347", "Ga 10.703 0.702 11.987", "O 5.753 2.736 7.028", "O 11.905 5.086 5.516", "O 10.594 9.378 0.048", "O 4.511 5.907 6.382", "O 7.138 4.984 5.958", "O 11.286 4.863 12.783", "O 7.184 7.497 7.335", "O 1.335 8.600 11.634", "O 3.247 12.261 2.355", "O 0.506 12.831 3.885", "O 8.530 1.581 3.248", "O 4.189 4.728 8.907", "O 7.891 2.583 8.951", "O 10.357 0.719 7.789", "O 1.108 3.204 12.977", "O 3.181 1.683 1.467", "O 10.963 2.020 5.459", "O 9.599 9.331 3.997", "O 7.219 4.984 8.734", "O 11.874 11.592 8.476", "O 11.881 3.265 7.841", "O 6.998 8.087 4.859", "O 8.240 11.835 3.255", "O 4.114 9.190 10.605", "O 8.024 2.046 6.283", "O 2.412 4.001 2.639", "O 9.238 1.365 13.081", "O 12.854 0.406 6.390", "O 6.950 3.702 11.800", "O 10.070 11.948 11.586", "O 11.933 9.473 10.485", "O 9.603 4.447 10.351", "O 5.880 0.939 4.143", "O 10.626 11.357 5.662", "O 5.744 11.167 3.779", "O 8.073 10.116 6.521", "O 8.675 9.536 10.819", "O 1.899 12.631 7.940", "O 3.518 5.461 0.874", "O 4.854 9.095 5.784", "O 6.435 7.431 9.777", "O 3.128 8.988 0.327", "O 6.743 3.813 3.401", "O 6.647 0.007 8.511", "O 1.515 11.117 10.552", "O 0.585 10.567 6.418", "O 3.562 9.452 3.170", "O 2.923 11.538 5.214", "O 13.019 4.039 10.495", "O 3.600 7.526 8.309", "O 5.917 11.232 10.931", "O 0.689 0.527 1.470", "O 10.090 9.149 8.313", "O 1.431 5.175 8.200", "O 10.944 10.813 2.297", "O 12.698 8.164 1.256", "O 4.112 12.282 9.554", "O 2.067 7.929 6.050", "O 9.345 4.634 1.773", "O 0.785 6.054 0.184", "O 0.633 10.288 3.373", "O 6.198 10.128 8.231", "O 11.557 2.450 1.528", "O 6.775 9.060 2.414", "O 11.962 8.208 6.179", "O 3.275 11.596 12.433", "O 4.056 3.406 12.565", "O 1.738 7.064 2.603", "O 9.426 4.384 7.267", "O 6.277 1.464 1.300", "O 8.347 6.368 3.813", "O 1.920 6.240 10.738", "O 2.296 2.349 7.019", "O 10.934 0.107 3.592", "O 6.683 5.741 1.138", "O 5.745 11.564 0.967", "O 11.194 12.754 0.636", "O 10.368 1.450 10.317", "O 4.852 1.844 9.755", "O 6.353 8.766 12.522", "O 0.178 1.423 9.211", "O 11.671 5.928 8.392", "O 8.862 6.630 12.382", "O 1.589 4.868 4.931", "O 9.043 7.771 1.648", "O 7.276 12.588 6.161", "O 0.630 8.729 8.489", "O 7.478 0.407 10.995", "O 8.727 11.703 9.084", "O 0.318 2.625 4.233", "O 9.672 7.168 6.067", "O 12.483 1.413 11.955", "O 4.064 3.256 4.921", "O 4.504 6.474 11.710", "O 2.425 3.140 10.175", "O 12.518 4.860 2.454", "O 0.656 10.498 0.564", "O 11.917 6.743 11.203", "O 4.521 6.307 3.593", "O 3.394 10.365 7.903", "O 9.596 3.863 4.584", "O 4.559 0.325 6.549", "O 9.644 6.920 9.694", "O 11.756 7.157 3.464", "O 2.258 0.999 11.364", "O 2.655 1.289 4.266", "O 5.062 0.816 12.017", "O 8.349 10.846 0.463"], "greatest_shear_stress_from_being_held_cubic_GPa": 1.9}, "network_in_r²SCAN": {"percent_of_atoms_by_their_number_of_bonds": {"In": {"4": 4, "5": 42, "6": 54}, "Ga": {"4": 54, "5": 40, "6": 6}, "O": {"2": 2, "3": 73, "4": 25}}, "bonds'_quartiles_Å": {"In–O": [2.106, 2.148, 2.23], "Ga–O": [1.849, 1.887, 1.941]}, "percent_of_linked_polyhedra_that_share": {"a corner": 80, "an edge": 20, "a face": 0}, "radius_of_a_cell's_widest_void_to_the_nuclei_Å": 2.5, "Bragg_strength": 0.13, "percent_of_crystal-like_atoms": 0, "mean_Bader_charges_e": {"In": 1.97, "Ga": 1.96, "O": -1.31}}, "edge_states_in_HSE06": {"highest_filled": {"atoms_that_it_is_spread_over": 13, "percent_on": {"In": 2, "Ga": 4, "O": 95}}, "lowest_empty": {"atoms_that_it_is_spread_over": 153, "percent_on": {"In": 24, "Ga": 23, "O": 53}}}, "warnings_on_these_values": ["permittivities: soft_polar_mode"], "values": {"gap, in eV": {"r²SCAN": 1.86, "TASK": 2.94, "HSE06": 2.96, "HISS": 3.95, "DD-PBE0": 4.0, "DD-RSH-CAM": 4.74, "G₀W₀ on r²SCAN": 3.45}, "valence edge against a reference at the O atoms, in eV": {"r²SCAN": -10.38, "TASK": -10.94, "HSE06": -11.17, "HISS": -12.23, "DD-PBE0": -11.84, "DD-RSH-CAM": -12.58}, "conduction edge against a reference at the O atoms, in eV": {"r²SCAN": -8.52, "TASK": -8.0, "HSE06": -8.21, "HISS": -8.28, "DD-PBE0": -7.83, "DD-RSH-CAM": -7.84}, "electron's effective mass, in m₀": {"r²SCAN": 0.252, "TASK": 0.308, "HSE06": 0.272}, "optical permittivity ε∞": {"r²SCAN": 3.85, "DD-PBE0": 3.51}, "ions' part of the static permittivity": {"r²SCAN": 8.9}, "density, in g/cm³": {"r²SCAN": 5.79}, "mean In–O bond, in Å": {"r²SCAN": 2.179}, "mean Ga–O bond, in Å": {"r²SCAN": 1.906}, "mean number of bonds of In": {"r²SCAN": 5.5}, "mean number of bonds of Ga": {"r²SCAN": 4.52}, "mean number of bonds of O": {"r²SCAN": 3.23}}, "ageing_in_r²SCAN": {"trials": 396, "of_which_lowered_the_cell": 0, "lower_forms_taken": 0, "each_cell's_fall_in_energy_eV": [0.0], "like_trials_afterwards_at_random_sites": 24, "falls_of_over_0.04_eV_in_those": []}, "note_on_the_runs": "A run of the ageing, or of its test, holds dozens to hundreds of relaxations, of which only the longest gives the steps and atoms below. A figure in a warning there is one run's.", "run_times": ["anneals by molecular dynamics, and relaxations with a learned potential, and not DFT, 7 runs (180 atoms): 150 to 1,109 s each on one shared H100.", "r²SCAN relaxation of the atoms and the volume, in our DFT code (180 atoms): 43 s on 16 vCPUs (AMD EPYC).", "r²SCAN relaxations that age the cell, in our DFT code, 2 runs (179 to 181 atoms): 330 to 1,222 s each on one H200.", "permittivities by perturbation theory, in r²SCAN and then DD-PBE0, in our DFT code (180 atoms): 194 s on one H200.", "single points in r²SCAN, TASK, HSE06, HISS, DD-PBE0, DD-RSH-CAM, with the search for lower states, in our DFT code (180 atoms): 199 s on one H200.", "G₀W₀ on r²SCAN, in our DFT code (180 atoms): 46 s on one H200.", "effective masses by perturbation theory, in r²SCAN, TASK and HSE06, in our DFT code (180 atoms): 23 s on one H200.", "r²SCAN relaxations that test the cell's ageing, in our DFT code (179 atoms): 94 s on one H200."]}